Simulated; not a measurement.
{"formula": "Fr6BaF8", "space_group": "Fm-3m", "property": "refractive index and optical absorption", "method": {"name": "r²SCAN by independent particles, moved to HSE06's gap, without excitons, local fields, phonons or spin–orbit coupling", "program": "dft", "known_error": "In our tests on 54 crystals with direct gaps over 1.2 eV, it missed the refractive index measured below the gap by 3% on average, while Abbe numbers were about a quarter too high, and absorption near the edge was often only half the measured."}, "notes": ["The onsets rest on HSE06's gap, which is too narrow in such halides, and leave out excitons, which lower a real edge and so take back part of that error. In our tests on five, that gap lay from 1.5 eV under the measured edge of absorption to 0.3 above it.", "The remaining notes are on the crystal's structure and ground state.", "Nearly all the compounds of Fr from which the hull is built are copies of like elements' compounds, so a missing competing phase is likelier than usual.", "The gap of a halide in r²SCAN is typically 25 to 35% too narrow, by our tests.", "With spin–orbit coupling a gap in r²SCAN is usually too narrow, so it needn't be nearer the real one than the gap without."], "caution": "Some of these results are doubtful; see the notes after them.", "structure": {"cell": {"a": 12.275}, "sites": [["Fr", "24d", 0, 0.25, 0.25], ["Ba", "4a", 0, 0, 0], ["F", "8c", 0.25, 0.25, 0.25], ["F", "24e", 0.2107, 0, 0]], "relaxed_in": "r²SCAN", "starting_structure": "a guess, made by putting other elements into another crystal's structure, with its cell estimated from like compounds, by learned potentials and a fit to DFT's volumes"}, "values": {"refractive_index_at_long_wavelengths": 1.52, "electronic_permittivity": 2.31, "refractive_index_at_589_nm": 1.53, "abbe_number": 71, "onset_of_direct_absorption_at_1_per_μm_eV": 6.77, "onset_above_band_gap_eV": 0.48, "onset_of_direct_absorption_at_10_per_μm_eV": 8.34, "direct_absorption_at_589_nm_per_μm": 0, "efficiency_of_an_ideal_solar_cell_0.5_μm_thick_by_direct_absorption_percent": 0.0}, "ground_state": {"method": "r²SCAN", "program": "dft", "energy_above_hull_meV_per_atom": 32, "magnetic_order": "none"}, "notes_on_the_results": {"notes": ["Every transition is moved up by 1.03 eV, which makes the least direct gap 6.29 eV, as in HSE06. That is also its band gap.", "The transition across r²SCAN's least direct gap, at Γ, is weak: its Kane energy 2|p|²/m is 0.13 eV, as a mean over polarisations. That is summed over the 3 transitions within about 0.03 eV of the lowest. The first transition at that point whose mean Kane energy is 1 eV or more lies 0.47 eV higher.", "Direct absorption that is under 1 per μm, but can still matter in a thick piece, begins at the least direct gap of 6.29 eV.", "Up to 13 eV, the mean ε₂, smoothed by 0.1 eV, has a peak of 4.0 at 12.6 eV.", "Spin–orbit coupling, which is left out, narrows the least direct gap by 0.25 eV, and may move the onsets by as much."]}, "run_times": {"this_property": ["HSE06 single point with band energies (15 atoms, 16 k-points, bands at 2 k-points): 17 s on 32 vCPUs (Intel Xeon).", "r²SCAN single point with independent-particle optics, 2 runs (15 atoms, 4×4×4 k-mesh): 33 s (1 k-point for the optics, 50 empty bands) and 8.5 min (86 empty bands, k·p interpolation between the k-points) on 4 vCPUs (Intel Xeon).", "Together these used 45 vCPU-minutes."]}}